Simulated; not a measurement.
{"material": "amorphous Ta₃₈Ga₃₇Ti₂₅ oxide", "nominal_atomic_percent": {"Ga": 12.31, "O": 66.72, "Ta": 12.65, "Ti": 8.32}, "how_its_cells_were_made": "The learned potential PET-MAD-S 1.6 cooled 6 melts of about 96 atoms (starting temperature 3900 to 4300 K) at 86 to 95 K/ps, with its pressure corrected to DFT's, to 45% of their starting temperature, and then to 300 K in a few ps. VASP, in r²SCAN+rVV10 without spin, then relaxed each glass's atoms and volume at 0 K. Springs kept the hot anions from pairing. So fast a quench leaves more disorder than a real glass has, and the composition may really crystallise or unmix.", "cell": "Number 1 of 6. One cell's values scatter about the glass's.", "atoms_in_the_cell": {"Ga": 12, "O": 64, "Ta": 12, "Ti": 8}, "structure": {"method": "A learned potential's quench, last relaxed in r²SCAN+rVV10 by our DFT code.", "cubic_cell_side_angstrom": 10.897, "positions_angstrom": {"Ga": [[3.95, 5.93, 3.71], [6.15, 0.83, 5.24], [3.6, 0.83, 3.33], [0.22, 1.3, 7.14], [8.47, 5.09, 3.09], [6.44, 9.22, 6.78], [6.46, 3.11, 6.99], [2.57, 9.11, 3.44], [10.89, 1.0, 10.44], [5.25, 0.54, 8.32], [2.56, 2.6, 8.61], [7.66, 0.21, 2.48]], "O": [[6.46, 1.27, 7.14], [8.36, 6.59, 2.05], [1.14, 6.97, 5.23], [7.07, 3.06, 10.18], [10.36, 1.44, 3.96], [8.09, 5.41, 4.83], [9.15, 10.16, 3.03], [4.99, 5.32, 10.18], [6.92, 10.09, 5.27], [7.94, 4.01, 7.5], [0.13, 9.74, 4.93], [10.04, 5.76, 6.66], [4.0, 2.67, 3.41], [5.06, 3.35, 1.27], [6.26, 2.86, 5.16], [3.09, 4.98, 2.38], [4.27, 0.55, 5.09], [1.45, 3.85, 0.51], [4.79, 9.88, 7.4], [10.13, 10.29, 9.95], [8.87, 4.82, 0.2], [1.27, 8.36, 10.35], [6.62, 7.79, 3.61], [2.97, 10.23, 10.08], [7.45, 9.7, 8.34], [8.0, 1.19, 1.02], [5.1, 9.02, 0.37], [10.0, 2.56, 0.06], [3.35, 1.26, 1.41], [10.12, 4.27, 3.14], [7.57, 3.62, 2.34], [1.57, 2.75, 2.85], [9.97, 8.37, 6.94], [2.35, 4.19, 7.71], [2.65, 9.23, 5.36], [10.39, 2.81, 6.22], [7.17, 7.51, 6.69], [1.75, 9.72, 7.64], [3.8, 7.72, 3.38], [1.82, 7.18, 7.64], [4.18, 10.05, 2.46], [9.45, 8.48, 1.1], [5.25, 6.8, 1.49], [5.15, 3.41, 8.23], [9.79, 0.15, 7.43], [0.9, 1.7, 8.91], [3.55, 1.21, 7.88], [5.33, 0.89, 10.15], [9.24, 7.85, 4.37], [5.55, 5.03, 3.64], [7.16, 7.07, 10.28], [1.05, 8.82, 2.35], [3.38, 2.92, 10.28], [9.44, 7.81, 9.43], [0.42, 0.14, 1.15], [3.99, 7.7, 9.3], [1.95, 0.05, 3.5], [1.32, 4.36, 5.18], [6.95, 9.49, 1.96], [10.7, 4.3, 8.82], [10.86, 6.24, 0.17], [3.67, 5.76, 5.56], [6.39, 1.21, 3.33], [1.68, 1.08, 6.09]], "Ta": [[0.31, 3.16, 4.12], [10.76, 4.42, 10.65], [2.09, 5.57, 6.43], [5.34, 7.16, 10.56], [4.2, 10.74, 0.37], [8.68, 6.88, 5.83], [8.99, 6.87, 0.09], [9.27, 9.51, 8.39], [5.82, 3.27, 3.28], [2.99, 3.31, 1.58], [5.23, 3.5, 10.1], [0.96, 8.55, 6.16]], "Ti": [[3.07, 10.88, 6.43], [8.2, 2.87, 0.65], [2.4, 8.51, 8.99], [0.07, 10.73, 3.41], [5.4, 8.41, 2.45], [9.68, 4.14, 7.29], [8.26, 8.37, 2.87], [0.27, 9.21, 0.75]]}}, "density": {"method": "The volume that VASP's r²SCAN+rVV10 gave after the learned potential's quench.", "known_error": "It was 4% from the measured density (root mean square) in 45 oxide glasses and dense films.", "g_per_cm3": 5.67}, "thermal_conductivity": {"method": "Calculated by the harmonic theory of Allen and Feldman, in r²SCAN+rVV10 without spin, by our plane-wave PAW DFT code. That relaxed the cell's atoms again at its volume, to 0.003 eV/Å, and found its force constants by perturbation theory, at 500 eV and Γ. They were interpolated to 4×4×4 wavevectors, with the long-ranged forces of the Born charges. A mode's diffusivity sums its couplings to the others by the heat flux, and we gave that sum's delta function a Gaussian's standard deviation of 1.1 meV, which is four spacings of the lower half of the modes. The modes have Bose–Einstein statistics, and the structure is frozen at every temperature. Anharmonicity, the long free paths of sound waves, any electrons' heat and a film's interfaces are left out.", "known_error": "It usually reads low, and it failed its check on films. For about 55 bulk oxide glasses at room temperature, it gave a median 0.8 of the measured value, and 0.65 to 1.1 for eight in ten. About a quarter of those were measured as diffusivities, which we multiplied by our own heat capacities. For 19 oxide and nitride films the median was 0.8 too, but that range was 0.5 to 1.6, and it predicted the changes between one laboratory's films no better than assuming none. In–Zn and In–Ga–Zn oxides read 0.45 to 0.75, and no oxide of Hf or Zr could be checked. Other temperatures are nearly unchecked, and the cold values can be much lower still, as Si₃N₄'s was at 100 K.", "at_300_k_w_per_m_k": 0.714, "along_x_y_and_z_at_300_k_w_per_m_k": [0.705, 0.723, 0.713], "by_temperature_w_per_m_k": {"100 K": 0.378, "150 K": 0.505, "200 K": 0.595, "250 K": 0.663, "300 K": 0.714, "400 K": 0.782, "500 K": 0.822, "600 K": 0.847}}, "dielectric_response": {"method": "Perturbation theory in r²SCAN+rVV10 by our DFT code, on a shifted 2×2×2 mesh, with the ions' part from the harmonic modes at Γ. One soft mode can dominate that part in a cell.", "known_error": "These weren't themselves checked against measurements. In 356 oxide cells both constants were a median 2% above those of a method in VASP, whose static constant erred by about 25% against measured oxides. That one was 1.6 to 1.8 times too high for five of nine films with much La or Zr, and only 0.4 to 0.6 of the four highest measured constants, those of Nb₂O₅, SrTa₂O₆, LaLuO₃ and a bismuth borate.", "electronic_dielectric_constant": 4.0, "static_dielectric_constant": 13.5, "mean_born_charges_e": {"Ga": 3.2, "O": -2.28, "Ta": 5.8, "Ti": 4.75}}, "run_times": ["r²SCAN+rVV10 relaxation, perturbation theory with a field and Allen–Feldman sums in our DFT code (96 atoms): 490 s on 16 vCPUs (AMD EPYC)."]}